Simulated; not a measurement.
{"formula": "Cs3TlMn2Cl9", "space_group": "P-3m1", "property": "band gap", "method": {"name": "HSE06, without phonons or spin–orbit coupling", "program": "dft", "known_error": "In our tests on 44 magnetic insulators of 3d metals, HSE06 missed the measured gap, mostly an edge of absorption, by 0.7 eV on average, and was usually too wide."}, "notes": ["Whether the gap is direct is judged in the zone of the magnetic cell, which is twice as large as the crystal's primitive cell and folds its bands.", "Spin–orbit coupling, which is left out, may narrow or close this gap.", "In our tests on 202 insulators with thallium, it took 0.15 eV off the gap in the median, and up to 1.0.", "HSE06 can hold up moments and open a false gap in a compound that is really a metal, as many with one d electron or a mixed valence are.", "HSE06 with spin–orbit coupling isn't set up here for magnets.", "The remaining notes are on the crystal's structure and ground state.", "r²SCAN+U+rVV10 can choose the wrong magnetic order, or give one to a crystal that really has none."], "caution": "The crystal's structure or ground state is in some doubt; see the notes after the results.", "values": {"band_gap_eV": 0.16, "gap_type": "indirect", "least_direct_gap_eV": 0.63, "band_gap_with_spin_orbit_eV": null, "sizes_of_the_largest_moments_within_atomic_spheres_μB": {"Mn": 4.4, "Tl": 0.24}}, "structure": {"cell": {"a": 7.361, "c": 9.069}, "sites": [["Cs", "1a", 0, 0, 0], ["Cs", "2d", "1/3", "2/3", 0.3343], ["Tl", "1b", 0, 0, 0.5], ["Mn", "2d", "1/3", "2/3", 0.8446], ["Cl", "3e", 0.5, 0, 0], ["Cl", "6i", 0.1764, 0.8236, 0.6829]], "relaxed_in": "r²SCAN+U+rVV10 (U = 1.7 eV on Mn)", "starting_structure": "a calculated one from the Alexandria database"}, "ground_state": {"method": "r²SCAN+U+rVV10", "program": "dft", "energy_above_hull_meV_per_atom": 27, "band_gap_eV": 0.0, "band_gap_with_spin_orbit_eV": 0.0, "magnetic_order": "antiferromagnetic"}, "notes_on_the_results": {"notes": ["The remaining notes are on the crystal's structure and ground state.", "The ground state's Fermi level lies about 1.1 eV below a gap of about 2.8 eV, with 2 holes between them for every 30 atoms.", "The crystal comes out as a metal with its U, which suits insulators: a U favours moments, and an order of charges or orbitals that would open a gap can be missed."]}, "run_times": {"this_property": ["HSE06 single point with band energies, 3 runs (30 atoms, 9 k-points, spin-polarised): from 75 s to 1.7 min (both of those: bands at 4 k-points) on 32 vCPUs (Intel Xeon), summing to 4.4 min.", "PBEsol+U single point, 2 runs (30 atoms, 4 k-points, spin-polarised): 13 to 15 s each on 4 vCPUs (Intel Xeon).", "PBEsol+U search for the lowest filling of the orbitals (30 atoms, 4 k-points, spin-polarised, light settings): 26 s on 4 vCPUs (Intel Xeon).", "Together these used 2.4 vCPU-hours."]}}